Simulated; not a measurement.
{"formula": "MnAgZn2", "space_group": "Fm-3m", "property": "plasma frequency and Fermi velocity", "method": {"name": "r²SCAN", "program": "The DFT code and BoltzTraP2 26.3.1", "known_error": "In our tests on 28 metals, its plasma frequencies missed the measured ones by 13% in the median and were mostly too high, most of all in the magnets Fe and FeSn, at 1.7 and 2.6 times the measured."}, "notes": ["BoltzTraP2 interpolated the bands from 120 irreducible k-points. The sums over the Fermi surface are at 300 K, without spin–orbit coupling. The plasma frequency is Drude's, unscreened. All electrons are taken to have one mean free path λ, which isn't calculated. Correlations that make electrons heavier are left out.", "These are the figures of the magnetic order that is given, and can change much with that order.", "The remaining notes are on the crystal's structure and ground state.", "r²SCAN can give a metal moments that are too large, or that the real one lacks, and can choose the wrong order."], "structure": {"cell": {"a": 6.204}, "sites": [["Mn", "4a", 0, 0, 0], ["Ag", "4b", 0.5, 0.5, 0.5], ["Zn", "8c", 0.25, 0.25, 0.25]], "relaxed_in": "r²SCAN", "starting_structure": "a calculated one from the Open Quantum Materials Database"}, "values": {"plasma_frequency_eV": 7.41, "rms_fermi_velocity_1e5_m_per_s": 9.79, "resistivity_times_mean_free_path_1e-16_ohm_m2": 9.84, "spin_polarisation_of_current_percent": 58}, "ground_state": {"method": "r²SCAN", "program": "dft", "energy_above_hull_meV_per_atom": 47, "magnetic_order": "ferromagnetic"}, "notes_on_the_results": {"notes": ["The mean plasma frequency is 6.58 eV for the majority spin and 3.40 eV for the minority spin, which add in squares. In these sums the two spins have 0.12 and 0.20 states per eV and atom, with root-mean-square velocities of 14.2 and 5.69 × 10⁵ m/s. With one relaxation time, the current's spin polarisation is 58%, in favour of the majority spin."]}, "run_times": {"this_property": ["r²SCAN single point with band energies, 3 runs (4 atoms, 15×15×15 k-mesh, spin-polarised): from 21 s (bands at 320 k-points) to 26 s (bands at 120 k-points) on 4 vCPUs (Intel Xeon), summing to 70 s.", "BoltzTraP2, band interpolation and Boltzmann transport, 2 runs (4 atoms, 7 bands): 9 s (56 irreducible k-points) and 11 s (120 irreducible k-points) on 4 vCPUs (AMD EPYC).", "Together these used 6.0 vCPU-minutes."]}}